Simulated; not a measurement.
{"formula": "MgMnRuGa", "space_group": "F-43m", "property": "magnetocrystalline anisotropy and orbital moments", "method": {"name": "r²SCAN with spin–orbit coupling, in the projected form, by second variation, summed by tetrahedra", "program": "dft", "known_error": "On 20 ferromagnetic metals in our tests, given their measured structures and orders, it had the measured easy direction for 16 and the anisotropy constant within a factor of two for 10, but another order can reverse its sign. r²SCAN has no unique form for spins that can tilt. On 60 random magnets with small cells, in the DFT code but with smearing, older PAW data and coarser k-meshes, the spin–orbit part in its multicollinear form, which we trust less, differed from the projected form's by a median of 21%, and had the other sign for 6. In the projected form, second variation came within 10% of self-consistent runs for 56 of the 58 of those that had both."}, "notes": ["In the calculated order, spins are opposed in half of the Mn–Mn pairs at 4.34 Å and in all at 6.14 Å. The real crystal's pattern can be another.", "The anisotropy is for 0 K, and includes the dipolar energy. We haven't tested the orbital moments against measurements.", "The remaining notes are on the crystal's structure and ground state.", "r²SCAN can give a metal moments that are too large, or that the real one lacks, and can choose the wrong order."], "caution": "The crystal's structure or ground state is in some doubt; see the notes after the results.", "values": {"anisotropy_constant_MJ_per_m3": -0.2, "anisotropy_energy_meV_per_magnetic_atom": -0.073, "easy_plane_at_right_angles_to": "[1 −1 1]", "direction_is_clear_of_the_k_point_error": true, "orbital_moments_μB": {"spins along [1 −1 1]": {"Mn": 0.023, "Ru": -0.006, "Ga": -0.002}, "spins along [110]": {"Mn": 0.025, "Ru": 0.004, "Ga": 0.001}}}, "structure": {"cell": {"a": 6.138}, "sites": [["Mg", "4a", 0, 0, 0], ["Mn", "4c", 0.25, 0.25, 0.25], ["Ru", "4d", 0.75, 0.75, 0.75], ["Ga", "4b", 0.5, 0.5, 0.5]], "relaxed_in": "r²SCAN", "starting_structure": "a calculated one from the Open Quantum Materials Database"}, "ground_state": {"method": "r²SCAN", "program": "dft", "energy_above_hull_meV_per_atom": 40, "magnetic_order": "antiferromagnetic"}, "notes_on_the_results": {"notes": ["Spin–orbit coupling is added to the collinear state by second variation. In r²SCAN the spin moments within atomic spheres are Mn ±3.72, Ru ±0.05 μB.", "The spins lie in the plane at right angles to [1 −1 1]. Along [1 −1 1] they cost 0.073 meV per magnetic atom more, so K = −0.202 MJ/m³, to within about 0.019 from the k-points and how they are summed. The order has less symmetry than the crystal, and this is for the domain whose spins are reversed by the shortest step along [101] and kept by that along [011].", "In meV per magnetic atom, the energy along [110] less that along [1 −1 1] is made of −0.023 from spin–orbit coupling in second variation with smearing, +0.012 from removing the smearing and −0.062 from the dipolar fields between the atoms (without a sample's shape). Half the change in each element's spin–orbit energy is Mg +0.001, Mn −0.004, Ru −0.024, Ga +0.010. That splits what two elements cause together equally between them, and would add up to the first part if second order were exact. The shares leave out what removing the smearing adds, so they are at best a rough guide to which element causes the anisotropy.", "Orbital moments are means over a site's atoms, projected on orthogonalised (Löwdin) atomic orbitals, in second variation, and positive where parallel to the atom's spin.", "The dipolar part is summed over the spin density of the run without spin–orbit coupling. It leaves out each atom's field on itself, taking an atom to be all the points that lie nearest to it. With touching spheres as the atoms, it would be −0.063 meV per magnetic atom, in place of −0.062.", "In its projected form, r²SCAN sees the spin density only along the direction that is being tested, so a tilt of the spins away from that direction has no exchange field.", "The finest k-mesh has 3,136 points. The directions' energies are summed on it by tetrahedra, which have no smearing but converge more slowly with the k-mesh. The density, the spin and orbital moments and the elements' shares have a Gaussian smearing of 0.1 eV. The PAW data and the cutoff, of 528 eV, are the defaults of the DFT code.", "The remaining notes are on the crystal's structure and ground state.", "In its magnetic order, a distortion strains the crystal by up to 0.6%, which is averaged out in the structure that is given."]}, "run_times": {"this_property": ["r²SCAN single point (8 atoms, 392 k-points, spin-polarised): 18 s on 4 vCPUs (Intel Xeon).", "NumPy and SciPy, dipolar sum over the spin density: 3 s on 4 vCPUs (Intel Xeon).", "r²SCAN single point with force-theorem magnetic anisotropy, continued from the converged state, 2 runs (8 atoms, 392 k-points, spin-polarised): 65 s and 3.5 min (3,136-point k-mesh for the non-self-consistent bands) on 4 vCPUs (Intel Xeon).", "Together these used 20 vCPU-minutes."]}}